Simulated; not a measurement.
{"formula": "Tl3BSe3", "space_group": "P2_1/m", "property": "point defect", "of": {"defect": "Tl vacancy", "site": ["Tl", "2e", 0.1921, 0.25, 0.0201]}, "method": {"name": "r²SCAN+rVV10 supercell at one k-point, searched from several starting structures in PBEsol, corrected for its size, and set against HSE06's band edges", "program": "VASP 6.6.1, with our DFT code for the band edges and the permittivity, and pydefect 0.10.1 for the correction"}, "notes": ["Charges from +1 to −1 were calculated, in a supercell of 56 atoms whose images lie 12.2 Å apart. There, at one mean-value k-point, away from Γ, VASP relaxed seven defect structures with PBEsol, and then, with r²SCAN+rVV10, the best at each charge that the defect held. A relaxation stops, often at its first step in the second functional, once it is predicted to gain under 4 meV more in the first or 8 meV in the second, and that gain is counted. One that runs out of steps may have up to 50 meV left. The size correction (after Kumagai and Oba) uses a static permittivity of 22 to 32 by axis. Of two sites it is on the one that is lowest at a charge of −1, by 0.10 eV in PBEsol. Its other charges were started only there, and on another site its levels may differ.", "The remaining notes are on the crystal's structure and ground state.", "Without spin–orbit coupling, a narrow gap in r²SCAN+rVV10 of a compound of Sb, Te, Hg or Tl can be too wide as well as too narrow.", "With spin–orbit coupling a gap in r²SCAN+rVV10 is usually too narrow, so it needn't be nearer the real one than the gap without."], "structure": {"cell": {"a": 5.546, "b": 10.098, "c": 6.832, "beta": 97.01}, "sites": [["Tl", "2e", 0.1921, 0.25, 0.0201], ["Tl", "4f", 0.2679, 0.5571, 0.6672], ["B", "2e", 0.6071, 0.25, 0.7389], ["Se", "2e", 0.3106, 0.25, 0.5519], ["Se", "4f", 0.2456, 0.5822, 0.1669]], "relaxed_in": "r²SCAN+rVV10", "starting_structure": "a measured one from the Crystallography Open Database"}, "values": {"host_band_gap_eV": 1.23, "stable_charges": [0, -1], "transition_levels": [{"charges": "0/-1", "above_valence_band_eV": 0.01, "below_conduction_band_eV": 1.22, "kind": "shallow acceptor"}], "formation_energy_with_fermi_level_at_valence_band_top_eV": {"0": 0.87, "-1": 0.88}, "formation_energy_with_fermi_level_in_mid_gap_eV": 0.27, "growth_for_these_energies": {"favours_the_defect": "most", "chemical_potentials_from_elements_at_0_K_eV": {"Tl": -0.59}, "in_equilibrium_with": ["solid TlBSe₂ (structure by analogy)", "solid TlSe from the Materials Project"]}, "opposite_growth": {"chemical_potentials_from_elements_at_0_K_eV": {"Tl": -0.48}, "in_equilibrium_with": ["solid Tl₄B₉Se₉ (structure by analogy)", "solid Tl₂Se (structure by analogy)"], "adds_to_formation_energy_eV": 0.11}}, "ground_state": {"method": "r²SCAN+rVV10", "program": "our DFT code", "energy_above_hull_meV_per_atom": 0, "magnetic_order": "none"}, "notes_on_the_results": {"notes": ["Aligned by the mean electrostatic potential, HSE06's valence-band top lies 0.10 eV below r²SCAN+rVV10's, and its conduction-band bottom 0.09 eV above r²SCAN+rVV10's, whose gap is 1.05 eV with the supercell's settings. These values leave out spin–orbit coupling, which narrows the ground state's gap by 0.14 eV. Unless it is said below, a deep level stays put while those edges move, so its depth changes by that edge's shift.", "The level (0/−1) is shallow: no deeper state of its hole was found by a search that began in PBEsol, and a hydrogen-like model with a calculated band mass of 0.48 free-electron masses binds it by under 0.01 eV.", "At a charge of −1, its 6 nearest Se (at first 3.10 to 3.61 Å away) move by under 0.05 Å on average, and its 2 nearest B (at first 3.17 to 3.56 Å away) move by under 0.05 Å on average.", "With the Fermi level less than 0.35 eV below the conduction-band bottom its energy is below zero, so it would form until it had pushed the Fermi level back."], "on_the_method": {"known_error": "This sort of defect wasn't checked systematically, but donors' levels deeper than 0.1 eV were 0.4 eV from measured ones on average, and anion vacancies' 0.6 eV; formation energies were 0.5 eV off for Schottky and Frenkel pairs, nearly all in halides, and a like calculation of neutral oxygen vacancies was 0.8 eV off."}}, "run_times": {"this_property": ["Our DFT code, r²SCAN single point (14 atoms, 24 k-points): 13 s on 4 vCPUs (AMD EPYC).", "Our DFT code, r²SCAN single point (14 atoms, 108 k-points): 11 s on 16 vCPUs (AMD EPYC).", "Our DFT code, r²SCAN single point with band energies, 3 runs (14 atoms, 24 k-points): from 10 s (bands at 57 k-points) to 13 s (bands at 78 k-points) on 16 vCPUs (AMD EPYC), summing to 33 s.", "Our DFT code, HSE06 single point with band energies (14 atoms, 40 k-points, bands at 5 k-points): 4.2 min on 16 vCPUs (AMD EPYC).", "Our DFT code, r²SCAN single point with band energies (14 atoms, 72 k-points, bands at 4 k-points): 17 s on 4 vCPUs (AMD EPYC).", "Our DFT code, r²SCAN DFPT Γ-point phonons, permittivity and Born charges with their ground state (14 atoms, 60 k-points, further k-points of its own for the field's response): 2.7 min on 16 vCPUs (AMD EPYC).", "pydefect, finite-size charge corrections, 10 runs: 2 to 3 s each on 4 vCPUs, summing to 23 s.", "Its runs, timed or not, include those on the perfect crystal, and any on an element, but not those behind its hull of competing phases."]}}